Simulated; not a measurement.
{"formula": "BiSbTe3", "space_group": "P2/m", "property": "a dopant's or impurity's charge states, levels and formation energy", "of": {"defect": "Pb on Sb's site"}, "series": ["Guests on Sb's site in BiSbTe3 (P2/m)", "Pb on Sb's site in different crystals"], "results": {"r²SCAN+rVV10": {"method": {"name": "r²SCAN+rVV10 supercell at one k-point, searched from several starting structures in PBEsol, corrected for its size, and set against HSE06's band edges, with the energies of the states that are stable or nearly so from a larger supercell of 100 atoms at four k-points", "program": "VASP 6.6.1 for the supercells and the alignment of the band edges, and our DFT code for the host's permittivities, gap in HSE06 and competing phases, with our own scripts for the search, the relaxations and the size correction", "known_error": "As it's run here, 23 levels of single acceptors were 0.20 eV from measured ones on average, or 48% of their mean depth, and mostly too deep. It gave no value for 1 more, which may be the harder ones. For impurities of all sorts it missed our pass mark in Ge, since it lacked over a fifth of the levels and it often mistook the change from one guest to another: 29 levels were 24% of the gap off on average, and mostly too high. The tests of the method as it's run here weren't blind: the calculation, and our rules for which values count, were refined after results on those cases had been seen, though nothing was fitted to them. With earlier builds and no larger supercell, a blind test missed our pass mark on 15 acceptors, whose depths were 0.20 eV from measured ones on average (75% of the mean depth), and mostly too large. Formation energies were checked only for 8 interstitial 3d metals in Si, and were 0.43 eV (16%) from measured ones on average, and mostly too low.", "formation_energies": "They are VASP's, all raised by 0.01 eV, which is our DFT code's difference from it on single points at a charge of −1, each with its own elements. That is because VASP's PAW files here are lighter."}, "values": {"host_band_gap_in_HSE06_eV": 0.6, "stable_charges": [0, -1], "transition_levels": [{"charges": "0/-1", "rests_on": "a hydrogen-like model with r²SCAN's band mass", "above_valence_band_eV": 0.0, "below_conduction_band_eV": 0.6, "kind": "shallow acceptor"}], "formation_energy_with_fermi_level_at_valence_band_top_eV": {"0": 0.28, "-1": 0.28}, "formation_energy_with_fermi_level_in_mid_gap_eV": -0.02, "growth_for_these_energies": {"favours_the_defect": "most", "chemical_potentials_from_elements_at_0_K_eV": {"Pb": -0.97, "Sb": -0.33}, "in_equilibrium_with": ["elemental Te", "solid Sb₂Te₃ from the Materials Project", "solid PbTe from the Materials Project"]}}, "bader_charges": {"method": "Bader's partition of r²SCAN+rVV10's density in our DFT code, on VASP's structures and spins, in units of e. They are usually much smaller than formal charges.", "by_the_cell's_charge": {"−1": {"guest": 0.67, "atom_that_it_replaces": 0.6, "nearest_neighbours": [{"element": "Te", "count": 6, "mean_charge": -0.55, "in_the_perfect_crystal": -0.48}]}}}, "second_code": {"method": "Our DFT code repeated the stable states in r²SCAN+rVV10 as single points on VASP's structures and spins, with its own PAW files and its own energies of the elements. It then searched each for a lower electronic state, with the spin free and the atoms held. The structures, the band edges, any change in a larger supercell and any hydrogen-like estimate are taken from the first calculation, so those aren't checked.", "formation_energy_from_the_elements_in_mid_gap": {"VASP_eV": -0.68, "dft_eV": -0.66, "difference_as_percent": 2.1}, "search_by_charge": {"−1": "It found no state more than 0.05 eV lower."}}}, "HSE06": {"method": {"name": "HSE06 supercell at one k-point, with the atoms relaxed from where r²SCAN+rVV10 left them after a search in PBEsol, and corrected for its size, with r²SCAN+rVV10's changes of energy in a larger supercell of 100 atoms at four k-points", "program": "Our DFT code, after the semilocal runs in VASP 6.6.1, with our own scripts for the search, the relaxations and the size correction", "known_error": "As it's run here, 22 levels of single acceptors were 0.12 eV from measured ones on average, or 29% of their mean depth. It gave no value for 2 more, which may be the harder ones. For impurities of all sorts it missed our pass mark in Ge, since it lacked over a fifth of the levels and it often mistook the change from one guest to another: 30 levels were 24% of the gap off on average, and mostly too high. The tests of the method as it's run here weren't blind: the calculation, and our rules for which values count, were refined after results on those cases had been seen, though nothing was fitted to them."}, "values": {"host_band_gap_eV": 0.63, "stable_charges": [0, -1], "transition_levels": [{"charges": "0/-1", "rests_on": "a hydrogen-like model with r²SCAN's band mass", "above_valence_band_eV": 0.0, "below_conduction_band_eV": 0.63, "kind": "shallow acceptor"}]}}, "DD-RSH-CAM": {"method": {"name": "DD-RSH-CAM supercell at one k-point, with the atoms relaxed from where r²SCAN+rVV10 left them after a search in PBEsol, and corrected for its size, with r²SCAN+rVV10's changes of energy in a larger supercell of 100 atoms at four k-points", "program": "Our DFT code, after the semilocal runs in VASP 6.6.1, with our own scripts for the search, the relaxations and the size correction", "known_error": "As it's run here, 20 levels of single acceptors were 0.53 eV from measured ones on average, or 122% of their mean depth, and mostly too deep. We count that as a miss. It gave no value for 4 more, which may be the harder ones. For impurities of all sorts it missed our pass mark in Ge, since it lacked over a fifth of the levels and it often mistook the change from one guest to another: 30 levels were 23% of the gap off on average, and mostly too high. The tests of the method as it's run here weren't blind: the calculation, and our rules for which values count, were refined after results on those cases had been seen, though nothing was fitted to them."}, "values": {"host_band_gap_eV": 0.47, "stable_charges": [0, -1], "transition_levels": [{"charges": "0/-1", "rests_on": "a hydrogen-like model with r²SCAN's band mass", "above_valence_band_eV": 0.0, "below_conduction_band_eV": 0.47, "kind": "shallow acceptor"}]}}}, "agreement": "The functionals r²SCAN+rVV10, HSE06 and DD-RSH-CAM agree that this defect can turn negative (an acceptor level), and that it is stable at a charge of 0 and −1. A level counts here however deep it is, and needn't dope the crystal. The one level that can be compared is (0/−1): r²SCAN+rVV10, HSE06 and DD-RSH-CAM make it shallow by the same hydrogen-like model, and differ by under 1% of the gap. These results aren't independent: the hybrids start from r²SCAN+rVV10's structures and spins, or from each other's, and try no other charge, and r²SCAN+rVV10 takes HSE06's band edges.", "formation_energy_from_the_elements_in_mid_gap": {"about": "The guest comes from its element at 0 K, and any atom that it replaces returns to its own, so no compound limits their chemical potentials. The Fermi level is in the middle of HSE06's gap, and each method has its own lowest charge there. The elements have r²SCAN's structures and magnetic orders in each method, but for weak moments and moves worth under 0.05 eV, and any change that r²SCAN found in a larger supercell is added in each. Unless it's noted otherwise, the r²SCAN and rev-vdW-DF2 values are VASP's, shifted by our DFT code's difference from it on single points in r²SCAN. The HSE06 value comes from the same code and supercells as its levels, with no dispersion forces. The rev-vdW-DF2 value comes from single points in VASP on r²SCAN's structures and spins, at each charge within 0.5 eV of the lowest in r²SCAN. HSE06's and rev-vdW-DF2's formation energies haven't been checked against measurements.", "r²SCAN+rVV10": {"program": "VASP, shifted towards our DFT code", "charge": -1, "energy_eV": -0.67}, "HSE06": {"program": "our DFT code", "charge": -1, "energy_eV": -0.64, "by_charge_with_fermi_level_at_valence_band_top_eV": {"−1": -0.32}}, "rev-vdW-DF2": {"program": "VASP, shifted towards our DFT code", "charge": -1, "energy_eV": -0.47}, "agreement": {"on_the_sign": "they agree", "spread_eV": 0.2, "spread_as_percent_of_the_mean_size": 34}}, "explaining_quantities": {"about": "These are for the first supercell, and the charges that came out stable, except those whose energy is only an estimate. Each functional relaxes from the last one's structure, and stops once it's predicted to gain under 8 meV more (16 in r²SCAN, after its first step), so distances may be a few hundredths of an Å off its own minimum, or still the last one's. One k-point can split bonds that should be equal, by as much as 6% for a soft centre in a narrow gap, and so a splitting of that size doesn't show a real distortion. A guest's move off its site may be false too. Orbitals are Kohn–Sham ones at the supercell's one k-point, which misses the band edges, and count from that functional's own valence-band top with no correction for the cell's charge, so they aren't transition levels. The nearest atoms needn't all be bonded.", "host_band_edges_on_r²SCAN+rVV10's_structure_with_the_mean_potentials_aligned": {"r²SCAN+rVV10": {"valence_band_top_eV": 0.0, "conduction_band_bottom_eV": 0.44}, "HSE06": {"valence_band_top_eV": -0.16, "conduction_band_bottom_eV": 0.44}}, "host_static_permittivity_in_r²SCAN_principal_values": [27.1, 157.0, 159.9], "r²SCAN+rVV10": {"moments_and_shares": "within VASP's atomic spheres", "nearest_atoms_of_the_replaced_atom_Å": {"Te": [2.98, 3.01, 3.02, 3.19, 3.2, 3.22]}, "by_charge": {"-1": {"no_atom_moved_in_this_functional": true, "nearest_atoms_Å": {"Te": [3.12, 3.15, 3.15, 3.3, 3.32, 3.32]}, "guest_off_its_site_Å": 0.06, "largest_move_of_a_host_atom_Å": 0.19, "the_cell's_moment_μB": 0, "highest_filled_orbital": {"eV": -0.19, "percent_on_the_guest": 2}, "lowest_empty_orbital": {"eV": 0.69, "percent_on_the_guest": 1}}}}, "HSE06": {"moments_and_shares": "Hirshfeld's and Voronoi's, in our DFT code", "nearest_atoms_of_the_replaced_atom_Å": {"Te": [2.96, 2.99, 3.0, 3.18, 3.2, 3.21]}, "by_charge": {"-1": {"nearest_atoms_Å": {"Te": [3.15, 3.16, 3.16, 3.3, 3.32, 3.32]}, "guest_off_its_site_Å": 0.07, "largest_move_of_a_host_atom_Å": 0.23, "the_cell's_moment_μB": 0, "highest_filled_orbital": {"eV": -0.18, "percent_on_the_guest": 1}, "lowest_empty_orbital": {"eV": 0.96, "percent_on_the_guest": 1}}}}, "DD-RSH-CAM": {"moments_and_shares": "Hirshfeld's and Voronoi's, in our DFT code", "nearest_atoms_of_the_replaced_atom_Å": {"Te": [2.97, 3.0, 3.01, 3.19, 3.2, 3.22]}, "by_charge": {"-1": {"nearest_atoms_Å": {"Te": [3.15, 3.17, 3.17, 3.3, 3.32, 3.33]}, "guest_off_its_site_Å": 0.06, "largest_move_of_a_host_atom_Å": 0.22, "the_cell's_moment_μB": 0, "highest_filled_orbital": {"eV": -0.2, "percent_on_the_guest": 1}, "lowest_empty_orbital": {"eV": 0.77, "percent_on_the_guest": 1}}}}}, "structure": {"host": {"relaxed_in": "r²SCAN+rVV10", "relaxed_by": "our DFT code", "cell": {"a": 7.526, "b": 4.339, "c": 10.692, "beta": 103.61}, "sites": [["Bi", "2m", 0.3967, 0, 0.1951], ["Sb", "2n", 0.1013, 0.5, 0.8084], ["Te", "1a", 0, 0, 0], ["Te", "1e", 0.5, 0.5, 0], ["Te", "2m", 0.2064, 0, 0.646], ["Te", "2n", 0.2771, 0.5, 0.3604]], "starting_structure": "an ordered model of a disordered alloy, made by putting other elements into a structure from the Materials Project or the Crystallography Open Database and relaxing it with the learned potential PET-OMat"}, "defect_in_r²SCAN+rVV10": {"supercell_vectors_Å": [[-7.526, 8.678, 0.004], [5.016, 4.339, 10.388], [2.51, 8.678, -10.393]], "the_16_nearest_atoms_from_the_guest_by_charge_Å": {"-1": [["Te", 1.24, -2.29, -1.72], ["Te", 1.24, 2.34, -1.71], ["Te", -2.6, 0.0, -1.78], ["Te", -1.27, -2.2, 2.11], ["Te", -1.26, 2.23, 2.11], ["Te", 2.58, 0.01, 2.09], ["Bi", -3.74, 2.14, 0.0], ["Bi", -3.74, -2.15, 0.02], ["Sb", 0.03, -4.33, 0.04], ["Bi", 3.76, 2.18, 0.0], ["Sb", 0.03, 4.34, 0.04], ["Bi", 3.77, -2.2, 0.0], ["Sb", -2.46, 0.02, 4.04], ["Bi", 1.28, -2.14, 4.08], ["Bi", 1.27, 2.19, 4.09], ["Te", 2.49, 0.02, -4.56]]}}}, "notes": {"on all the methods": ["Charges from +1 to −1 were calculated, in a supercell of 50 atoms whose images lie 11.5 Å apart. There, at one mean-value k-point, away from Γ, VASP relaxed 23 defect structures with PBEsol, and then, with r²SCAN+rVV10, the best at each charge that the defect held. A relaxation stops, often at its first step in the second functional, once it is predicted to gain under 4 meV more in the first or 8 meV in the second (16 after its first step), and that gain is counted. One that runs out of steps may have up to 50 meV left. The size correction (after Kumagai and Oba) uses a static permittivity of 27 to 160 by axis. Across a direct gap of only 0.47 eV that permittivity may be too large, and so the correction too small. It may also be unconverged. Of the structures in PBEsol, 4 began from random distortions, at a charge of −1. Where PBEsol left other forms near the best there, the lowest few were relaxed in r²SCAN+rVV10 too. That stage found no clearly lower state that is counted.", "Spin–orbit coupling is left out, and could move a level in the 6p shell of Pb by half an eV or more, though hardly one in its 6s shell.", "Only the nearest neighbours are listed, so longer bonds may be left out.", "Every value leaves out spin–orbit coupling, which in r²SCAN+rVV10 narrows the host's gap by 0.35 eV (78%).", "The host was relaxed with its symmetry kept. On a coarser k-mesh that both codes took, VASP's gap with the supercell's PAW files differs from our DFT code's in HSE06 by −0.069 eV (−11.4%), and in DD-RSH-CAM by −0.055 eV (−11.9%). The conduction-band bottom is set by our DFT code's gap, so depths below it from VASP's cells would change by as much against VASP's own.", "DD-RSH-CAM's share of exact exchange comes from the electronic permittivity in r²SCAN, and wasn't made self-consistent. Fitted to the screening in the random-phase approximation on r²SCAN's bands, its inverse range is 1.17 Å⁻¹.", "Spin–orbit coupling closes the host's gap in r²SCAN, or nearly does, and may invert its bands, so that gap's change may understate how far the edges move.", "The search can still miss a lower structure. In 91 settled defects of a random sample, twelve further random starting structures at each charge that they held lowered the least energy at some Fermi level by over 0.1 eV in 11, in r²SCAN's first supercell. The median of those falls was 0.4 eV (17% of the gap), and the largest 1.9 eV. Counting unstable charges too, 27 of 424 states fell by over 0.1 eV. This record's values include no such further random structures.", "To scale any error here, 0.1 eV is 17% of this crystal's gap in HSE06. The tests and other runs of ours that the methods' notes cite mostly used earlier builds of the programs."], "on r²SCAN+rVV10": ["Aligned by the mean electrostatic potential, HSE06's valence-band top lies 0.16 eV below r²SCAN+rVV10's, and its conduction-band bottom 0.01 eV above r²SCAN+rVV10's, whose gap is 0.44 eV with the supercell's settings. Unless it is said below, a deep level stays put while those edges move, so its depth changes by that edge's shift.", "With r²SCAN+rVV10, VASP also relaxed the states that are stable or nearly so in a larger supercell, of 100 atoms whose images lie 15.1 Å apart, and corrected them likewise. That changed their energies by +0.03 eV at −1. In that cell they and the perfect crystal were last relaxed with four k-points in place of one, which by itself changed their energies by up to 0.01 eV. The results include those changes, while the structures are the first cell's. Any other charge takes the change of the nearest one that was repeated. Counting from the valence-band top, the first cell alone gave (0/−1) shallow, under 0.01 eV from the valence-band top by a hydrogen-like model.", "The level (0/−1) is shallow: no deeper state of its hole was found by a search that began in PBEsol, and a hydrogen-like model with a calculated band mass of 0.17 free-electron masses binds it by under 0.01 eV.", "At a charge of −1, it has 6 Te at 3.12 to 3.32 Å, where Sb had 6 Te at 2.99 to 3.21 Å.", "These energies put the crystal 2 meV per atom above its competing phases of other formulas, which is within the functional's error, so it is taken as level with them, which narrows the chemical potentials' range or fixes them.", "With the Fermi level less than 0.32 eV below the conduction-band bottom its energy is below zero, so it would form until it had pushed the Fermi level back.", "The chemical potentials rest on energies at 0 K in r²SCAN+rVV10, by our DFT code, of the elements, the host and any competing phases, each relaxed within its symmetry and searched for lower magnetic states in small cells. Those phases were picked from lists of known and predicted crystals by earlier calculations and learned potentials' estimates, so one may have been missed. Unmeasured cells that seem to be only the host with a little of the guest weren't counted."], "on HSE06": ["Our DFT code then relaxed the perfect cell and two of the defect's structures in HSE06, on the same lattice but without dispersion forces. The perfect cell's atoms moved by up to 0.05 Å, which gained 0.05 eV, and the defect's structures were given the same moves beforehand. The valence-band top and the gap of 0.63 eV are HSE06's by our DFT code for the crystal's own cell, whose atoms were relaxed likewise, but on a k-mesh and with its symmetry kept. That widened the gap by 0.03 eV.", "At each structure's end our DFT code searched for a lower electronic state, with the net spin free. The atoms were held in that search, so it can miss a state that is lower only once they have moved. For the states that count it found none more than 0.03 eV lower.", "With r²SCAN+rVV10, VASP also relaxed the states that are stable or nearly so in a larger supercell, of 100 atoms whose images lie 15.1 Å apart, and corrected them likewise. That changed their energies by +0.03 eV at −1. In that cell they and the perfect crystal were last relaxed with four k-points in place of one, which by itself changed their energies by up to 0.01 eV. HSE06 wasn't run in that cell, and its energies at those charges are given the same changes. Any other charge takes the change of the nearest one that was repeated.", "As the Fermi level rises through the gap, the defect's charge goes from 0 to −1. (0/−1) is shallow: no deeper state of its hole was found, and a hydrogen-like model with a calculated band mass of 0.17 free-electron masses binds it by under 0.01 eV. No positive state was found to be stable in the gap.", "Counting from the valence-band top, the study from r²SCAN+rVV10's energies, in HSE06's gap of 0.60 eV on r²SCAN's structure, has (0/−1) shallow, under 0.01 eV from the valence-band top by a hydrogen-like model.", "At a charge of −1, it has 6 Te at 3.15 to 3.32 Å, where Sb had 6 Te at 2.96 to 3.20 Å.", "In HSE06 some of the charge is in a band at a charge of 0, so that state is left out.", "The defect's own relaxation in HSE06 gained 0.01 eV at −1.", "These further numbers aren't settled. A state at a charge of 0 isn't counted, since some of the charge is in a band. If it is counted, then by HSE06's own states, at 0 and −1, (0/−1) lies 0.08 eV inside the valence band. The energy of so spread a hole depends on the cell. At its one k-point, the perfect crystal's highest filled level lies 0.21 eV below the valence-band top, and the hole gains up to 0.08 eV by exchange with itself.", "A shallow level's depth isn't the hybrid's own, since the model takes the mass and permittivity that the study in r²SCAN used."], "on DD-RSH-CAM": ["Our DFT code then relaxed the perfect cell and two of the defect's structures in DD-RSH-CAM, on the same lattice but without dispersion forces. The perfect cell's atoms moved by up to 0.02 Å, which gained 0.00 eV, and the defect's structures were given the same moves beforehand. The valence-band top and the gap of 0.47 eV are DD-RSH-CAM's by our DFT code for the crystal's own cell, whose atoms were relaxed likewise, but on a k-mesh and with its symmetry kept. That widened the gap by 0.01 eV. DD-RSH-CAM's share of exact exchange falls from 100% at short range to 3% at long range, which is the inverse of the crystal's electronic permittivity, and is half way between at 0.4 Å.", "At each structure's end our DFT code searched for a lower electronic state, with the net spin free. The atoms were held in that search, so it can miss a state that is lower only once they have moved. For the states that count it found none more than 0.03 eV lower.", "With r²SCAN+rVV10, VASP also relaxed the states that are stable or nearly so in a larger supercell, of 100 atoms whose images lie 15.1 Å apart, and corrected them likewise. That changed their energies by +0.03 eV at −1. In that cell they and the perfect crystal were last relaxed with four k-points in place of one, which by itself changed their energies by up to 0.01 eV. DD-RSH-CAM wasn't run in that cell, and its energies at those charges are given the same changes. Any other charge takes the change of the nearest one that was repeated.", "As the Fermi level rises through the gap, the defect's charge goes from 0 to −1. (0/−1) is shallow: no deeper state of its hole was found, and a hydrogen-like model with a calculated band mass of 0.17 free-electron masses binds it by under 0.01 eV. No positive state was found to be stable in the gap.", "Counting from the valence-band top, the study from r²SCAN+rVV10's energies, in HSE06's gap of 0.6 eV, has (0/−1) shallow, under 0.01 eV from the valence-band top by a hydrogen-like model.", "At a charge of −1, it has 6 Te at 3.15 to 3.33 Å, where Sb had 6 Te at 2.98 to 3.21 Å.", "In DD-RSH-CAM some of the charge is in a band at a charge of 0, so that state is left out.", "The defect's own relaxation in DD-RSH-CAM gained 0.01 eV at −1.", "These further numbers aren't settled. A state at a charge of 0 isn't counted, since some of the charge is in a band. If it is counted, then by DD-RSH-CAM's own states, at 0 and −1, (0/−1) lies 0.11 eV inside the valence band. The energy of so spread a hole depends on the cell. At its one k-point, the perfect crystal's highest filled level lies 0.23 eV below the valence-band top, and the hole gains up to 0.06 eV by exchange with itself.", "A shallow level's depth isn't the hybrid's own, since the model takes the mass and permittivity that the study in r²SCAN used."]}, "run_times": ["HSE06 single point, with a search for lower states, in our DFT code (50 atoms): 13 s on one H100.", "HSE06 relaxation, with a search for lower states, in our DFT code, 3 runs (50 atoms): 161 to 421 s each on 8 vCPUs (AMD EPYC).", "HSE06 band edges of the host in our DFT code (10 atoms): 12 s on 16 vCPUs (AMD EPYC).", "HSE06 relaxation of the host's own cell in our DFT code (10 atoms): 47 s on 8 vCPUs (AMD EPYC).", "HSE06 band edges of the host in our DFT code (10 atoms): 24 s on 8 vCPUs (AMD EPYC).", "DD-RSH-CAM single point, with a search for lower states, in our DFT code (50 atoms): 219 s on 8 vCPUs (AMD EPYC).", "DD-RSH-CAM relaxation, with a search for lower states, in our DFT code, 3 runs (50 atoms): 155 to 428 s each on 8 vCPUs (AMD EPYC).", "DD-RSH-CAM band edges of the host in our DFT code (10 atoms): 14 s on 16 vCPUs (AMD EPYC).", "DD-RSH-CAM relaxation of the host's own cell in our DFT code (10 atoms): 58 s on 8 vCPUs (AMD EPYC).", "DD-RSH-CAM band edges of the host in our DFT code (10 atoms): 74 s on 8 vCPUs (Intel Xeon).", "HSE06 single point of a reference in our DFT code, 2 runs (1 to 2 atoms): 15 to 18 s each on 8 vCPUs (AMD EPYC).", "r²SCAN+rVV10 single point, with a search for lower states, in our DFT code, 2 runs (50 atoms): 42 to 138 s each on 8 vCPUs (AMD EPYC, Intel Xeon).", "r²SCAN+rVV10 single point of a reference in our DFT code, 2 runs (1 to 2 atoms): 2 to 6 s each on 8 vCPUs (AMD EPYC, Intel Xeon)."]}